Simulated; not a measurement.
{"subject": "A step of wet etching: the Ge–Ge bond of Ge(GeH₃)(OH)F–GeH₃, attacked in water by H₂O₂, as an oxidant, with 3 further water molecules", "context": "The cluster is a free molecule that stands for one site of germanium, with no lattice to hold it. The etchant is met in peroxide baths. Clusters and etchants are crossed systematically, so this needn't be a workable etch, and one step's rate isn't a film's etch rate.", "cluster_smiles": "[OH][Ge:1]([F])([GeH3])[GeH3:2]", "etchant_smiles": "[OH:3][OH:4]", "numbered_atoms": "1 is the centre, 2 leaves it, and 3 or an atom like it attacks, and parts from 4. Protons on N, O, S and halogens are free to move, so the names are of the starting forms.", "total_charge": 0, "method": {"search": "A learned potential (OrbMol-v2), with a correction for the solvent that we fitted to DFT, searched at random for the complexes, intermediates and saddles, with protons passing directly or by way of the other molecules. It kept only paths on which the named etchant breaks the named bond, though a water may bind the centre too, and which leave the cluster's other bonds whole. So an attack by another of the molecules, on another bond or on a capping group may be faster. Most of that search ran on a quicker network that we taught to copy the potential, which then refined the lowest. All structures are closed shells, so no path by way of radicals, or of the solid's own electrons and holes, was searched.", "structures_and_vibrations": "B3LYP-D4 in PySCF, in a C-PCM continuum of water with SMD's radii (but at least 2 Å for metals), then converged the lowest candidates, followed each saddle downhill to both its ends by relaxations in short steps, and gave the vibrations, by differences of its forces. Its basis is def2-SVP on H to F, and def2-TZVP on heavier atoms without the main groups' f functions, with diffuse functions on N, chalcogens and halogens. Every structure, vibration and energy here is from DFT or beyond. ", "energies": "Final energies are single points by PySCF, in the def2-TZVPD basis with density fitting, in SMD's continuum of water at 25 °C, with SMD18's radii for Br and I and at least 2 Å for each metal. Elements past Kr have def2's scalar-relativistic core potentials, and there is no other relativity, no spin–orbit coupling and no counterpoise correction. The second continuum is C-PCM, with 1.2 times the van der Waals radii (1.32 Å for H, and at least 2.4 Å for metals) and no surface tensions. The values in a vacuum are on the same structures. There most ions with two or more negative charges don't bind their last electrons, which only the basis holds in. CCSD(T) is a composite estimate of its basis limit in a vacuum, with ωB97M-V's solvation energy added: Hartree–Fock in quadruple zeta, MP2's correlation extrapolated from triple and quadruple zeta (both by PySCF), and Psi4's DLPNO-CCSD(T) less its local MP2 in triple zeta, with its normal cut-offs, but for a tight one on pairs and looser ones on triples. The bases are jun-cc-pV(n+d)Z for H, B to F and Al to Cl, cc-pwCVnZ for the d block, and aug-cc-pwCVnZ less its highest diffuse shell for the heavier p block, with core potentials from Cu on. The d block's outer cores and the heavier p block's d shells are correlated, and other cores are frozen. On 14 small reactions of ours, the local approximation was 0.014 eV (0.6% of their mean size) from canonical CCSD(T) on average, and at most 0.04 eV (3%), and bound every complex a little too weakly.", "charges_and_bond_orders": "Charges, Wiberg's bond orders (both in intrinsic atomic orbitals) and frontier levels are ωB97M-V's in SMD. Atoms are numbered by their lines in that point's own structure, and angles are in degrees.", "free_energies": "A free energy adds to each method's energy the zero-point and thermal terms of a rigid rotor and harmonic oscillator, with Grimme's free-rotor entropy for soft modes, at 1 mol/L. Each state is the lowest arrangement that was found for it, with no symmetry number or entropy of conformers, so values are for one bond. Changes of conformer and of hydrogen bonds, the moves of protons away from an intermediate's centre or within the reactants' and products' complexes, and a metal's uptake of water are all taken to be fast.", "barriers_and_rates": "The barrier is the largest rise in free energy along the path, from the separate reactants, their complex, or any intermediate that is reached before that rise's top. B3LYP-D4, with estimated thermal terms, judges which minima off the path are so reached. But where such a minimum seemed deep enough to raise the barrier, and its way in lay within about 30 kJ/mol of that top, ωB97M-V at 25 °C settles it for all methods. Every method's barrier is along the path that is lowest by ωB97M-V, which needn't be its own lowest. Rates are Eyring's, with no tunnelling or recrossing. The continuum is that of pure water at 25 °C at every temperature, which is a rough stand-in for a hot or concentrated bath, and its own entropy is counted in the energy. Bringing molecules together costs a gas's entropy here, so a barrier from the separate reactants probably grows too fast with temperature, by roughly 15 kJ/mol in 100 K, and these rates give no reliable activation energy."}, "known_errors": "These calculations missed their check against measurements, in every method. On 31 measured rates of molecules in water, ωB97M-V's barriers are 13 kJ/mol (17%) off on average, which is over a hundredfold in rate. It orders 49 of 53 clearly different pairs of molecules' rates rightly, but its differences are about as far off as the measured ones are large. Against 19 etch rates of Si, Ge and their compounds, each taken as one site's barrier, it's 27 kJ/mol (30%) off, and orders only 16 of 21 clear pairs rightly, so it doesn't predict selectivities. Its 22 activation energies are 30 kJ/mol (51%) too low on average. No molecule tested an oxidation, fluoride's attack on Si, or any bond of Si or Ge but Si–O, and nothing tested HfO₂, ZrO₂, a low-k film or any III–V compound but AlN. For bonds of Ge, ωB97M-V rightly makes SiGe slower than Si in TMAH, but with a barrier 40 kJ/mol (46%) too high. That of Ge in H₂O₂ is 57 (83%) too high, which wrongly makes it slower than Si there, though it really etches far faster. In our oxidations by peroxides, ωB97M-V is on average 14 kJ/mol (about 12% of the barrier) above CCSD(T) at 100 highest saddles whose O–O is over 1.7 Å, by up to 49, but on average level with it at 292 shorter ones. So a barrier with a long O–O is probably too high, and its choice between two mechanisms with unlike O–O lengths is unreliable. The products' complex is the lowest oxidised form that was found, which may lie further steps beyond the last saddle. In our own tests, three new searches in place of the one, with an earlier and less thorough way of following them up, moved 102 barriers by 4 kJ/mol (6%) on average, 13 of them by over 10, and by at most 26. Converging and vibrating the structures again in a triple-zeta basis on every atom moved 21 smaller cases' barriers by 1.2 kJ/mol (1.4%) on average, and by at most 4. The forces leave out the grid's response. Adding it, on a finer grid, moved 34 structures' free energies by 0.3 kJ/mol on average (0.4% of a typical barrier), and by at most 3.", "separate_reactants": {"about": "The zero of every level is the cluster alone at 1 mol/L, and the etchant together with its waters at 1 mol/L, each in the continuum.", "cluster": {"centre": "Ge2", "centre's_charge": 0.97, "centre's_neighbours": [{"atoms": "Ge2–Ge5", "group": "GeH₃, which leaves", "length_ang": 2.445, "bond_order": 0.94, "charge": 0.29}, {"atoms": "Ge2–O1", "group": "OH", "length_ang": 1.816, "bond_order": 0.78, "charge": -0.88, "hydrogen_bonds_accepted": 0, "angle_from_the_leaving_atom": 106}, {"atoms": "Ge2–F3", "group": "F", "length_ang": 1.824, "bond_order": 0.57, "charge": -0.61, "hydrogen_bonds_accepted": 0, "angle_from_the_leaving_atom": 105}, {"atoms": "Ge2–Ge4", "group": "GeH₃", "length_ang": 2.45, "bond_order": 0.93, "charge": 0.27, "angle_from_the_leaving_atom": 126}], "highest_filled_eV": -9.304, "lowest_empty_eV": 0.899}, "etchant_with_its_waters": {"molecules": "H₂O₂ + 3 H₂O", "highest_filled_eV": -10.452}}, "mechanism": "oxidation in several steps", "lowest_path_found": [{"point": "the reactants' complex", "molecules": "Ge₃H₇OF + H₂O₂ + 3 H₂O", "free_energy_at_25_C_kJ_per_mol": {"ωB97M-V": 19.2, "PBE0-D3(BJ)": 14.5, "r²SCAN-D4": 13.2, "LC-ωPBE-D3(BJ)": 20.4, "ωB97M-V in C-PCM": 26.4}, "energy_without_thermal_terms_by_ωB97M-V_kJ_per_mol": -40.2, "centre": "Ge2", "centre's_charge": 0.94, "centre's_neighbours": [{"atoms": "Ge2–Ge5", "group": "GeH₃, which leaves", "length_ang": 2.446, "bond_order": 0.94, "charge": 0.3}, {"atoms": "Ge2–O1", "group": "OH", "length_ang": 1.81, "bond_order": 0.79, "charge": -0.83, "hydrogen_bonds_accepted": 1, "angle_from_the_leaving_atom": 107}, {"atoms": "Ge2–F3", "group": "F", "length_ang": 1.844, "bond_order": 0.54, "charge": -0.58, "hydrogen_bonds_accepted": 1, "angle_from_the_leaving_atom": 104}, {"atoms": "Ge2–Ge4", "group": "GeH₃", "length_ang": 2.449, "bond_order": 0.94, "charge": 0.29, "angle_from_the_leaving_atom": 128}]}, {"point": "saddle 1", "what": "Between the two ends of its descents, Ge2–O6 forms, H18 moves from O6 to O9 and H23 moves from O9 to O8.", "unstable_mode_per_cm": "520i", "that_mode_mostly_changes": ["O8–H23", "O9–H23"], "free_energy_at_25_C_kJ_per_mol": {"ωB97M-V": 67.5, "PBE0-D3(BJ)": 61.2, "r²SCAN-D4": 45.2, "LC-ωPBE-D3(BJ)": 67.6, "ωB97M-V in C-PCM": 62.9}, "energy_without_thermal_terms_by_ωB97M-V_kJ_per_mol": 12.4, "centre": "Ge2", "centre's_charge": 0.96, "centre's_neighbours": [{"atoms": "Ge2–Ge5", "group": "GeH₃, which leaves", "length_ang": 2.449, "bond_order": 0.91, "charge": 0.24}, {"atoms": "Ge2–O1", "group": "OH", "length_ang": 1.854, "bond_order": 0.67, "charge": -0.83, "hydrogen_bonds_accepted": 1, "angle_from_the_leaving_atom": 116}, {"atoms": "Ge2–F3", "group": "F", "length_ang": 1.951, "bond_order": 0.41, "charge": -0.69, "hydrogen_bonds_accepted": 0, "angle_from_the_leaving_atom": 91}, {"atoms": "Ge2–Ge4", "group": "GeH₃", "length_ang": 2.445, "bond_order": 0.92, "charge": 0.25, "angle_from_the_leaving_atom": 130}, {"atoms": "Ge2–O6", "group": "O(O)", "length_ang": 2.059, "bond_order": 0.41, "charge": -0.49, "hydrogen_bonds_accepted": 1, "angle_from_the_leaving_atom": 88}], "other_changing_bonds": [{"atoms": "O6–H18", "length_ang": 1.462, "bond_order": 0.23}, {"atoms": "O8–H23", "length_ang": 1.27, "bond_order": 0.37}, {"atoms": "O9–H18", "length_ang": 1.052, "bond_order": 0.61}, {"atoms": "O9–H23", "length_ang": 1.158, "bond_order": 0.47}]}, {"point": "intermediate 1", "what": "an adduct", "molecules": "Ge₃H₈O₃F⁻ + H₃O⁺ + 2 H₂O", "free_energy_at_25_C_kJ_per_mol": {"ωB97M-V": 66.2, "PBE0-D3(BJ)": 62.2, "r²SCAN-D4": 47.5, "LC-ωPBE-D3(BJ)": 68.1, "ωB97M-V in C-PCM": 59.8}, "energy_without_thermal_terms_by_ωB97M-V_kJ_per_mol": 3.0, "centre": "Ge2", "centre's_charge": 0.96, "centre's_neighbours": [{"atoms": "Ge2–Ge5", "group": "GeH₃, which leaves", "length_ang": 2.448, "bond_order": 0.91, "charge": 0.24}, {"atoms": "Ge2–O1", "group": "OH", "length_ang": 1.87, "bond_order": 0.64, "charge": -0.8, "hydrogen_bonds_accepted": 1, "angle_from_the_leaving_atom": 116}, {"atoms": "Ge2–F3", "group": "F", "length_ang": 1.964, "bond_order": 0.39, "charge": -0.7, "hydrogen_bonds_accepted": 0, "angle_from_the_leaving_atom": 90}, {"atoms": "Ge2–Ge4", "group": "GeH₃", "length_ang": 2.444, "bond_order": 0.92, "charge": 0.25, "angle_from_the_leaving_atom": 130}, {"atoms": "Ge2–O6", "group": "O(O)", "length_ang": 2.012, "bond_order": 0.46, "charge": -0.52, "hydrogen_bonds_accepted": 1, "angle_from_the_leaving_atom": 89}]}, {"point": "saddle 2", "what": "Between the two ends of its descents, Ge5–O6 forms, Ge2–Ge5 breaks and O6–O7 breaks.", "unstable_mode_per_cm": "488i", "that_mode_mostly_changes": ["O6–O7", "Ge5–O6"], "free_energy_at_25_C_kJ_per_mol": {"ωB97M-V": 119.1, "PBE0-D3(BJ)": 104.6, "r²SCAN-D4": 69.6, "LC-ωPBE-D3(BJ)": 139.6, "ωB97M-V in C-PCM": 112.2}, "energy_without_thermal_terms_by_ωB97M-V_kJ_per_mol": 58.5, "centre": "Ge2", "centre's_charge": 1.03, "centre's_neighbours": [{"atoms": "Ge2–Ge5", "group": "GeH₃(O), which leaves", "length_ang": 2.547, "bond_order": 0.71, "charge": 0.31}, {"atoms": "Ge2–O1", "group": "OH", "length_ang": 1.857, "bond_order": 0.66, "charge": -0.81, "hydrogen_bonds_accepted": 2, "angle_from_the_leaving_atom": 118}, {"atoms": "Ge2–F3", "group": "F", "length_ang": 1.895, "bond_order": 0.46, "charge": -0.66, "hydrogen_bonds_accepted": 0, "angle_from_the_leaving_atom": 92}, {"atoms": "Ge2–Ge4", "group": "GeH₃", "length_ang": 2.441, "bond_order": 0.92, "charge": 0.25, "angle_from_the_leaving_atom": 129}, {"atoms": "Ge2–O6", "group": "O(Ge)(O)", "length_ang": 1.95, "bond_order": 0.54, "charge": -0.53, "hydrogen_bonds_accepted": 0, "angle_from_the_leaving_atom": 66}], "other_changing_bonds": [{"atoms": "Ge5–O6", "length_ang": 2.508, "bond_order": 0.2}, {"atoms": "O6–O7", "length_ang": 1.672, "bond_order": 0.71}]}, {"point": "the products' complex", "molecules": "Ge₃H₇O₂F + 4 H₂O", "free_energy_at_25_C_kJ_per_mol": {"ωB97M-V": -360.7, "PBE0-D3(BJ)": -348.3, "r²SCAN-D4": -359.2, "LC-ωPBE-D3(BJ)": -359.5, "ωB97M-V in C-PCM": -352.1}, "energy_without_thermal_terms_by_ωB97M-V_kJ_per_mol": -420.3, "centre": "Ge2", "centre's_charge": 1.38, "centre's_neighbours": [{"atoms": "Ge2–Ge5", "group": "GeH₃(O), which leaves", "length_ang": 3.279, "bond_order": 0, "charge": 0.81}, {"atoms": "Ge2–O1", "group": "OH", "length_ang": 1.785, "bond_order": 0.79, "charge": -0.89, "hydrogen_bonds_accepted": 0}, {"atoms": "Ge2–F3", "group": "F", "length_ang": 1.792, "bond_order": 0.6, "charge": -0.59, "hydrogen_bonds_accepted": 0}, {"atoms": "Ge2–Ge4", "group": "GeH₃", "length_ang": 2.44, "bond_order": 0.9, "charge": 0.3}, {"atoms": "Ge2–O6", "group": "O(Ge)", "length_ang": 1.798, "bond_order": 0.74, "charge": -0.9, "hydrogen_bonds_accepted": 2}]}], "barrier": {"at_25_C_kJ_per_mol": {"ωB97M-V": 119.1, "PBE0-D3(BJ)": 104.6, "r²SCAN-D4": 69.6, "LC-ωPBE-D3(BJ)": 139.6, "ωB97M-V in C-PCM": 112.2}, "range_over_the_methods_kJ_per_mol": 70.0, "that_range_as_percent_of_ωB97M-V's_barrier": 59, "by_ωB97M-V_it_runs": "from the separate reactants to saddle 2", "its_parts_by_ωB97M-V_kJ_per_mol": {"energy_in_a_vacuum": -11.2, "the_continuum": 69.7, "zero_point_energy": 3.0, "thermal_enthalpy": -2.6, "minus_T_times_entropy": 60.2}, "the_same_rise_by_the_structures'_B3LYP-D4_kJ_per_mol": 99.1}, "rates": [{"celsius": 25, "barrier_by_ωB97M-V_kJ_per_mol": 119.1, "log10_of_the_rate_per_second_with_1_mol_per_L_of_etchant": {"ωB97M-V": -8.1, "PBE0-D3(BJ)": -5.5, "r²SCAN-D4": 0.6, "LC-ωPBE-D3(BJ)": -11.7, "ωB97M-V in C-PCM": -6.9}, "log10_of_the_dilute_rate_constant_from_the_separate_reactants_by_ωB97M-V_L_per_mol_s": -8.1}, {"celsius": 80, "barrier_by_ωB97M-V_kJ_per_mol": 130.7, "log10_of_the_rate_per_second_with_1_mol_per_L_of_etchant": {"ωB97M-V": -6.5, "PBE0-D3(BJ)": -4.3, "r²SCAN-D4": 0.9, "LC-ωPBE-D3(BJ)": -9.5, "ωB97M-V in C-PCM": -5.4}}], "net_reaction": {"about": "That bond's reaction with the neutral reagent, between separate molecules in the continuum with no explicit water, each at 1 mol/L but for water, which is pure. The path's own products may differ from these, as by taking up water. Against eight measured equilibria, ωB97M-V's net reactions are 28 kJ/mol (109%) too favourable for the four in which HF replaces a borate's OH, and 6 (47%) off on average for the rest.", "smiles": "OO + [OH][Ge]([F])([GeH3])[GeH3] >> O + [OH][Ge]([F])([GeH3])[O][GeH3]", "free_energy_at_25_C_kJ_per_mol": {"ωB97M-V": -375.8, "PBE0-D3(BJ)": -359.4, "r²SCAN-D4": -370.0, "LC-ωPBE-D3(BJ)": -374.9, "CCSD(T)": -383.1, "ωB97M-V in C-PCM": -371.4}, "energy_without_thermal_terms_by_ωB97M-V_kJ_per_mol": -391.2}, "other_saddles_or_held_points": {"about": "These are the structures' own B3LYP-D4 energies, with no thermal terms, above the reactants' complex. None is on the paths above.", "list": [{"between": ["the reactants' complex", "an adduct"], "is_a_saddle": true, "energy_kJ_per_mol": 25.8, "changing_bonds_ang": ["Ge–O 2.59"]}, {"between": ["the reactants' complex", "an adduct"], "is_a_saddle": true, "energy_kJ_per_mol": 49.8, "changing_bonds_ang": ["O–H 1.52", "Ge–O 2.02", "O–H 1.52", "O–H 1.03", "O–H 1.22", "O–H 1.03", "O–H 1.19"]}, {"between": ["the reactants' complex", "the products' complex"], "is_a_saddle": true, "energy_kJ_per_mol": 103.5, "changing_bonds_ang": ["Ge–Ge 2.53", "Ge–O 1.99", "Ge–O 2.65", "O–O 1.65", "O–H 1.05", "O–H 1.48"]}, {"between": ["the products' complex", "an adduct"], "is_a_saddle": true, "energy_kJ_per_mol": 107.9, "changing_bonds_ang": ["O–Ge 2.01", "Ge–Ge 2.59", "Ge–O 2.50", "O–O 1.74"]}]}, "starts_in_the_search": 8671, "series": ["Ge(GeH₃)–GeH₃, with OH or F on the centre, in which what changes is the number of F groups on the centre", "Ge(GeH₃)(OH)F–GeH₃ with each etchant"], "structures_ang": {"the separate cluster": ["O -1.990 0.228 -0.799", "Ge -0.209 0.213 -0.445", "F 0.471 0.876 -2.003", "Ge 0.641 -2.082 -0.338", "Ge 0.172 1.975 1.207", "H -2.267 -0.562 -1.291", "H 2.178 -2.042 -0.369", "H 0.099 -2.859 -1.550", "H 0.154 -2.727 0.970", "H -0.319 1.479 2.577", "H 1.679 2.272 1.261", "H -0.609 3.229 0.779"], "the reactants' complex": ["O -0.464 -0.663 0.955", "Ge 1.113 -0.881 0.093", "F 1.114 0.580 -1.032", "Ge 2.982 -0.415 1.606", "Ge 0.835 -2.794 -1.405", "O -2.630 0.891 -1.005", "O -2.732 -0.419 -0.413", "O -0.351 1.423 2.661", "O -0.841 0.440 -2.946", "O -1.608 2.824 0.695", "H -0.412 0.056 1.644", "H 3.005 -1.500 2.695", "H 2.756 0.972 2.233", "H 4.290 -0.438 0.800", "H 0.732 -4.069 -0.553", "H 2.059 -2.867 -2.331", "H -0.449 -2.585 -2.225", "H -2.018 0.739 -1.783", "H -1.880 -0.501 0.110", "H 0.580 1.697 2.682", "H -0.786 2.024 2.004", "H -0.887 -0.495 -3.201", "H -0.055 0.496 -2.363", "H -1.984 2.128 0.104", "H -2.369 3.357 0.973"], "saddle 1": ["O 0.675 -1.344 -0.703", "Ge 1.462 0.269 -0.238", "F 3.012 -0.305 -1.273", "Ge 2.716 0.215 1.860", "Ge 1.072 2.130 -1.782", "O -0.303 0.765 0.701", "O -0.613 -0.153 1.780", "O -1.867 -1.613 -1.291", "O -2.300 0.716 -0.814", "O -2.454 -2.203 1.278", "H 1.316 -1.846 -1.229", "H 4.139 0.760 1.617", "H 2.835 -1.238 2.368", "H 2.041 1.070 2.950", "H 0.787 1.552 -3.183", "H -0.111 3.024 -1.363", "H 2.345 2.996 -1.859", "H -1.482 0.820 -0.160", "H -1.887 -1.441 1.537", "H -0.679 0.439 2.549", "H -0.869 -1.575 -1.152", "H -2.128 1.298 -1.574", "H -2.159 -0.387 -1.138", "H -2.197 -1.995 -0.433", "H -3.351 -1.956 1.552"], "intermediate 1": ["O 0.658 -1.356 -0.689", "Ge 1.418 0.280 -0.197", "F 2.961 -0.307 -1.261", "Ge 2.720 0.178 1.869", "Ge 1.049 2.134 -1.753", "O -0.318 0.738 0.710", "O -0.598 -0.165 1.813", "O -1.772 -1.644 -1.202", "O -2.400 0.828 -0.950", "O -2.419 -2.153 1.250", "H 1.281 -1.821 -1.270", "H 4.133 0.741 1.611", "H 2.862 -1.286 2.336", "H 2.064 0.999 2.997", "H 0.661 1.551 -3.128", "H -0.064 3.096 -1.293", "H 2.358 2.932 -1.911", "H -1.647 0.896 -0.293", "H -1.865 -1.404 1.577", "H -0.636 0.436 2.577", "H -0.734 -1.548 -1.046", "H -2.164 1.427 -1.676", "H -2.096 -0.674 -1.260", "H -2.121 -1.952 -0.294", "H -3.332 -1.922 1.483"], "saddle 2": ["O -0.085 -1.130 -1.102", "Ge 1.361 -0.421 -0.176", "F 2.547 -1.127 -1.474", "Ge 2.023 -1.846 1.692", "Ge 2.060 1.974 -0.687", "O 0.221 0.925 0.657", "O -1.134 0.669 1.600", "O -1.687 -1.782 0.984", "O -1.794 0.694 -2.202", "O -2.768 1.852 0.025", "H 0.218 -1.805 -1.731", "H 1.175 -1.511 2.932", "H 3.512 -1.617 2.011", "H 1.809 -3.321 1.300", "H 1.055 2.666 -1.623", "H 2.365 2.857 0.533", "H 3.382 1.749 -1.461", "H -1.174 0.009 -1.844", "H -1.813 1.185 1.021", "H -1.349 -0.319 1.438", "H -1.236 -2.437 1.540", "H -2.460 0.199 -2.703", "H -1.163 -1.747 0.145", "H -2.456 1.477 -0.845", "H -2.610 2.807 -0.030"], "the products' complex": ["O -0.960 1.854 -1.826", "Ge -0.599 1.589 -0.099", "F -0.338 3.293 0.394", "Ge -2.224 0.447 1.318", "Ge 2.663 1.634 -0.426", "O 1.048 0.877 0.025", "O 0.665 -1.615 -1.315", "O -1.346 -0.640 -2.870", "O -0.059 -2.965 1.018", "O 1.194 -0.828 2.205", "H -1.156 0.987 -2.270", "H -2.383 -0.965 0.744", "H -3.528 1.250 1.228", "H -1.654 0.433 2.740", "H 2.409 2.585 -1.602", "H 3.534 0.429 -0.799", "H 3.162 2.365 0.829", "H 0.366 -2.180 -0.565", "H 0.906 -0.770 -0.882", "H -0.659 -1.083 -2.305", "H -2.193 -1.007 -2.575", "H 1.166 -0.187 1.456", "H -1.014 -2.861 1.146", "H 0.654 -0.418 2.898", "H 0.345 -2.224 1.535"]}, "run_times": ["search by a learned potential (OrbMol-v2) plus a model of solvation (25 atoms): 675 s on 32 vCPUs (AMD EPYC).", "convergence of saddles, with the descents to their ends, by B3LYP-D4 in C-PCM water, in PySCF, 9 runs (25 atoms): 79 to 2,566 s each on 8 vCPUs (AMD EPYC, Intel Xeon).", "relaxation of the lowest candidates by B3LYP-D4 in C-PCM water, in PySCF, 5 runs (13 to 25 atoms): 124 to 537 s each on 8 vCPUs (AMD EPYC, Intel Xeon).", "vibrations by B3LYP-D4 in C-PCM water, in PySCF, 7 runs (12 to 25 atoms): 124 to 1,962 s each on 16 vCPUs (AMD EPYC, Intel Xeon).", "def2-TZVPD single points in PySCF, in four functionals in SMD water, and in ωB97M-V also in C-PCM and a vacuum, 15 runs (3 to 25 atoms): 18 to 1,665 s each on 4 vCPUs (AMD EPYC, Intel Xeon).", "search by a learned potential (OrbMol-v2) plus a model of solvation, 3 runs (12 to 13 atoms): 44 to 121 s each on 16 vCPUs (AMD EPYC).", "relaxation of the lowest candidates by B3LYP-D4 in C-PCM water, in PySCF, 4 runs (3 to 13 atoms): 17 to 145 s each on 4 vCPUs (AMD EPYC).", "vibrations by B3LYP-D4 in C-PCM water, in PySCF, 3 runs (3 to 13 atoms): 7 to 184 s each on 4 vCPUs (AMD EPYC, Intel Xeon).", "search by a learned potential (OrbMol-v2) plus a model of solvation, 2 runs (3 to 4 atoms): 10 to 60 s each on 4 vCPUs (AMD EPYC)."]}